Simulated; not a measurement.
{"formula": "Ca2Rh3Ir", "space_group": "R-3m", "property": "band gap", "method": {"name": "HSE06, without phonons or spin–orbit coupling", "program": "dft", "known_error": "In our tests HSE06 closed several narrow gaps, of up to 0.3 eV, and an optical one of 0.75 eV. A zero can also be false where the real crystal has a lower symmetry."}, "caution": "The crystal's structure or ground state is in some doubt; see the notes after the results.", "values": {"band_gap_eV": 0.0}, "structure": {"cell": {"a": 5.339, "c": 12.863}, "sites": [["Ca", "6c", 0, 0, 0.3742], ["Rh", "9d", 0.5, 0, 0.5], ["Ir", "3a", 0, 0, 0]], "relaxed_in": "r²SCAN", "starting_structure": "a calculated one from the Alexandria database"}, "ground_state": {"method": "r²SCAN", "program": "dft", "energy_above_hull_meV_per_atom": 7, "band_gap_eV": 0.0, "band_gap_with_spin_orbit_eV": 0.0, "magnetic_order": "ferromagnetic", "kind_of_order_is_decided_in_this_method": false}, "notes_on_the_results": {"notes": ["Neither spin has a gap at the Fermi level in HSE06.", "The remaining notes are on the crystal's structure and ground state.", "The crystal lies 7 meV per atom above another structure of this formula, one built by analogy with a form of Ca₂IrAl₃, in space group P6_3/mmc.", "The magnetic order is undecided, since the lowest states are too close to rank with confidence. DFT often gives a metal weak moments that the real one lacks, so this one's may not be real."]}, "run_times": {"this_property": ["HSE06 single point with band energies (6 atoms, 5×5×5 k-mesh, bands at 7 k-points, spin-polarised): 34 s on 16 vCPUs (AMD EPYC)."]}}